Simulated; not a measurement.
{"formula": "Ba2Au2In", "space_group": "P4/mbm", "property": "orbital make-up of the electronic states", "method": {"name": "r²SCAN, with Löwdin's projections of the states", "program": "our DFT code", "known_error": "In our tests on 61 crystals, our DFT code and VASP agreed within 0.05 eV on a centre and 1 point on a share nine times in ten, but another choice of orbitals often changes a share by 10 to 60% of itself, and typically moves a centre by 0.1 eV, or by 0.3 for an early metal's d and 0.7 for a metal's p."}, "notes": ["Our DFT code projects the states on free atoms' orbitals, made orthogonal by Löwdin's method, and our own script averages over energy, so counts and shares are approximate.", "A shell's centre is the mean energy of the middle 80% of its filled states, over all its element's atoms, and its marks are the means around their 10% and 90% points. Its count includes its share of the bonds, so a formally empty shell has one too.", "Energies are from the Fermi level, and states are counted down to −12 eV, or −17 for Ba 5p, In 5s and In 5p. A shell may have gaps between its marks, so its centre is a mean and needn't be a level. Weight in a distant band can pull a mark far out, and the centre too.", "Densities of states are of both spins, and are converged to about 5%, except beside narrow peaks and in dips. Those at the Fermi level are averaged over about 0.1 eV, so beside a steep edge they take in its tail.", "The rest of the states lies in shells that aren't named, such as most elements' outer s, or in no orbital, as between the atoms. Most metals' empty p shells aren't projected on, so their neighbours' counts and shares take in part of that weight.", "The empty d shell of Ba is projected on for the shares, and not for the counts.", "The d shell of Ba is wide enough to take in part of the neighbours' states, so its weight at the Fermi level can be too high.", "These states are calculated without spin–orbit coupling, which would split Au 5d, Ba 5p and In 5p."], "caution": "The crystal's structure or ground state is in some doubt; see the notes after the results.", "structure": {"cell": {"a": 8.501, "c": 4.363}, "sites": [["Ba", "4g", 0.1788, 0.6788, 0], ["Au", "4h", 0.3785, 0.8785, 0.5], ["In", "2b", 0, 0, 0.5]], "relaxed_in": "r²SCAN", "starting_structure": "a calculated one from the Alexandria database"}, "values": {"filled_shells": {"Ba 5p": {"electrons_per_atom": 6.0, "centre_eV": -13.94, "lower_mark_eV": -14.2, "upper_mark_eV": -13.6}, "Au 5d": {"electrons_per_atom": 9.8, "centre_eV": -4.54, "lower_mark_eV": -5.3, "upper_mark_eV": -3.9}, "In 5s": {"electrons_per_atom": 1.7, "centre_eV": -4.95, "lower_mark_eV": -6.1, "upper_mark_eV": -2.4}, "In 5p": {"electrons_per_atom": 2.6, "centre_eV": -1.4, "lower_mark_eV": -5.6, "upper_mark_eV": -0.2}}, "states_at_the_fermi_level_per_eV_per_atom": 0.67, "mean_states_per_eV_per_atom_in_ranges_from_the_fermi_level": {"−1.5 to 0 eV": 0.39, "−0.3 to 0 eV": 0.7, "0 to 0.3 eV": 0.61, "0 to 1.5 eV": 0.65}, "shares_at_the_fermi_level_percent": {"Ba 5d": 41, "In 5p": 36, "Au 5d": 3, "In 5s": 1, "the rest": 19}, "states_at_the_fermi_level_per_eV_per_atom_of_its_element": {"Ba 5d": 0.69, "Au 5d": 0.05, "In 5s": 0.042, "In 5p": 1.19}}, "ground_state": {"method": "r²SCAN", "program": "our DFT code", "energy_above_hull_meV_per_atom": 46, "magnetic_order": "none"}, "notes_on_the_results": {"notes": ["Within 1.5 eV of the Fermi level the density of states, per eV and atom and averaged over about 0.1 eV, is highest (0.81) at +1.35 eV. Within 1.5 eV of the Fermi level it is lowest (0.061) at the lower end of that range.", "The remaining notes are on the crystal's structure and ground state.", "Another structure of this formula, one from Alexandria in space group C2/c, lies 18 meV per atom below the crystal."]}, "run_times": {"this_property": ["Our DFT code, r²SCAN single point with density of states, 2 runs (10 atoms, 128 k-points, 960-point k-mesh for the density of states): 14 to 36 s each on 16 vCPUs.", "Of these, the runs added for the analysis of the shells (methods run: r²SCAN) used 9.6 vCPU-minutes.", "Of these, the runs added for the analysis of the Fermi level (methods run: r²SCAN) used 3.7 vCPU-minutes.", "A calculation may also rest on runs that weren't added for it."]}}